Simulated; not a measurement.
{"formula": "LaCoRuGa2", "space_group": "I-4m2", "property": "optical response and colour of a metal", "method": {"name": "r²SCAN", "program": "dft", "known_error": "In our tests on 21 metals, its reflectance near 633 nm missed the measured one by 4 percentage points in the median, but by 19 to 28 in copper, TiN and AuAl₂, and in an earlier test by 38 in VN."}, "notes": ["The spectrum is that of independent particles, without local fields or spin–orbit coupling. The free electrons' damping isn't calculated, but taken as 0.1 eV. The transitions between bands are smeared by 0.1 eV, and their lifetimes, which would smooth peaks and dips, are left out.", "A reflectance is a flat surface's at normal incidence, and the colour is that of its mirror reflection in daylight. They and ε are means over polarisations. The film is free-standing and has that mean ε, and the sunlight is AM1.5G. The sphere is far smaller than the wavelength, and a value for a range is a mean over photon energy. The dip is the lowest clear local minimum from 390 to 750 nm, and its place is only rough.", "These are the figures of the magnetic order that is given, and can change much with that order. The plasma energy and colour can be far off if the moments are false. r²SCAN misplaces the f levels of La, so the transitions from or to them are unreliable.", "The lowest plasmon is taken as the first energy at which ε₁ rises through zero with an ε₂ under 2, or under 5 if that zero is sharp. The strongest peak of energy loss can lie far higher. Over 8 eV ε₁ often grazes zero, so the plasmon can be many eV wide, and another zero could have counted. Its energy hasn't been tested against measurement.", "The remaining notes are on the crystal's structure and ground state.", "r²SCAN puts the magnetic metals Cr, Fe and Co too low in energy beside many of their compounds, so one that has been made can seem unstable, most of all where that element is among its competing phases.", "r²SCAN can give a metal moments that are too large, or that the real one lacks, and can choose the wrong order."], "structure": {"cell": {"a": 4.336, "c": 9.661}, "sites": [["La", "2a", 0, 0, 0], ["Co", "2c", 0, 0.5, 0.25], ["Ru", "2d", 0, 0.5, 0.75], ["Ga", "4e", 0, 0, 0.3622]], "relaxed_in": "r²SCAN", "starting_structure": "a calculated one from the Alexandria database"}, "values": {"unscreened_plasma_energy_of_free_electrons_eV": 2.17, "least_unscreened_plasma_energy_over_polarisations_eV": 2.02, "polarisation_of_plasmon_and_onset": "none, as they are those of the mean ε", "lowest_plasmon_eV": 13.76, "interband_onset_eV": null, "reflectance_percent": {"450 nm": 46, "550 nm": 49, "633 nm": 53, "650 nm": 55}, "permittivity_at_633_nm": {"ε1": -2.5, "ε2": 17}, "dip_in_reflectance": {"wavelength_nm": 400, "reflectance_percent": 43}, "interband_ε2": {"0.5 eV": 63, "0.75 eV": 56, "1 eV": 37, "1.25 eV": 34, "1.5 eV": 29, "2 eV": 16, "3 eV": 11, "5 eV": 7.8}, "plasmonic_quality_−ε1/ε2_at_633_nm": 0.15, "colour_CIELAB": {"L*": 76, "a*": 2, "b*": 4, "C*": 4}, "sunlight_absorbed_by_an_opaque_piece_percent": 44, "daylight_through_a_10_nm_film_percent": 29, "width_of_hyperbolic_range_eV": 0.0, "absorption_of_a_small_sphere_in_water_um2_per_um3": {"400 to 700 nm": 17, "700 to 1350 nm": 5.0}, "mean_interband_ε2_from_800_to_2500_nm": 42}, "ground_state": {"method": "r²SCAN", "program": "dft", "energy_above_hull_meV_per_atom": 112, "magnetic_order": "ferrimagnetic"}, "notes_on_the_results": {"notes": ["The free electrons' plasma energy is 2.17 eV (2.2 across c and 2.0 along c). The mean ε₁ first rises through zero at 0.17 eV, but with an ε₂ of 99 that is too damped to count as a plasmon. The lowest zero that is sharp, or has little loss, is the plasmon at 13.76 eV.", "Up to 8 eV, the mean ε₂ of the transitions between bands has a local peak of 7.8 at 6.9 eV. It is already over 1 at 0.3 eV, the lowest energy that is looked at, so no onset is given. A clear window, in which it stays under 1 just above the plasmon, is looked for only where the plasmon lies under 5 eV.", "At 633 nm, by axis, ε is −3.9 + 19i across c and 0.28 + 13i along c. Depending on the polarisation, it reflects 57% across c and 46% along c, a contrast of 11 points.", "The absorption of a small sphere of it in water has no strong, clear peak between 0.5 and 5 eV, but rises to 59 μm² per μm³ by 5 eV. The sphere's plasmon needs ε₁ near −3.5 and a small ε₂.", "From 1.95 eV to 4.14 eV, ε₁ is negative for one polarisation and positive for another, and that is the widest of several such stretches. But to count as hyperbolic it has to be larger in size than ε₂ in both, and no such range is 0.05 eV wide. Within that stretch it comes nearest at 3.56 eV, where ε is −2.1 + 12i across c and 2.8 + 16i along c."]}, "run_times": {"this_property": ["r²SCAN single point with independent-particle optics (5 atoms, 1,024 k-points, 86 bands, k·p interpolation between the k-points, spin-polarised): 2.4 min on 4 vCPUs (AMD EPYC)."]}}